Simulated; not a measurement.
{"series": "AlN with n Be on cation sites and n Ge on cation sites, in a cell of 48 formula units, stress-free", "what_changes": "the number n", "about": "These values are gathered from the members' own records, and the series may have further members that aren't given here. A pair of members is compared in the methods that have both. The methods disagree on it if two put it in opposite orders, each by more than any stated margin, and it's otherwise too close to tell if one is within that margin. Signs are counted likewise. A percentage is null where the mean size is within the margin. Agreement between methods doesn't show that they're right.", "quantities": [{"quantity": "the rock salt phase's energy over the wurtzite phase's, in meV per formula unit", "methods_and_checks": ["DFT, from structures that the learned potential PET-MAD proposed. Each semilocal functional has its own relaxations, and any other method is a single point on those of r²SCAN+rVV10. Rock salt's cations are always quasi-random. The nearest checks against measurements follow, for r²SCAN+rVV10. The dopant's share past which rock salt is lower than wurtzite, against where it first appears in films: 33% off on 4 values (mark 25%). This missed our marks. It's 49% against 35 to 40% in AlScN, 37% against 58% in ZnMgO, and 19% against 30% in AlCrN."], "members": [{"member": "n = 0 (Al48N48)", "r²SCAN+rVV10": 300.9, "r²SCAN": 342.2, "PBEsol": 208.7, "LDA": 194.0, "HSE06": 290.4, "RPA@r²SCAN": 313.4}, {"member": "n = 2 (Al44Be2Ge2N48)", "r²SCAN+rVV10": 359.0, "r²SCAN": 399.6, "PBEsol": 266.1, "LDA": 253.9, "HSE06": 351.0}, {"member": "n = 4 (Al40Be4Ge4N48)", "r²SCAN+rVV10": 388.7, "r²SCAN": 428.5, "PBEsol": 296.8, "LDA": 286.1, "HSE06": 383.0}, {"member": "n = 6 (Al36Be6Ge6N48)", "r²SCAN+rVV10": 431.3, "r²SCAN": 469.9, "PBEsol": 340.4, "LDA": 331.5, "HSE06": 428.2}, {"member": "n = 8 (Al32Be8Ge8N48)", "r²SCAN+rVV10": 494.2, "r²SCAN": 531.9, "PBEsol": 401.7, "LDA": 395.1, "HSE06": 493.6}, {"member": "n = 12 (Al24Be12Ge12N48)", "r²SCAN+rVV10": 593.2, "r²SCAN": 626.9, "PBEsol": 503.4, "LDA": 501.2, "HSE06": 596.8}], "agreement": {"margin": 2.0, "all methods": {"on_each_member's_sign": {"agree": 6, "disagree": 0}, "on_each_pair's_order": {"agree": 15, "disagree": 0}}, "r²SCAN against r²SCAN+rVV10": {"on_each_member's_sign": {"agree": 6, "disagree": 0}, "on_each_pair's_order": {"agree": 15, "disagree": 0}, "mean_difference": 38.6, "mean_absolute_difference_as_percent_of_the_mean_size": 9.0, "mean_absolute_difference_in_changes_between_members_as_percent_of_their_mean_size": 2.5}, "PBEsol against r²SCAN+rVV10": {"on_each_member's_sign": {"agree": 6, "disagree": 0}, "on_each_pair's_order": {"agree": 15, "disagree": 0}, "mean_difference": -91.7, "mean_absolute_difference_as_percent_of_the_mean_size": 21.4, "mean_absolute_difference_in_changes_between_members_as_percent_of_their_mean_size": 1.1}, "LDA against r²SCAN+rVV10": {"on_each_member's_sign": {"agree": 6, "disagree": 0}, "on_each_pair's_order": {"agree": 15, "disagree": 0}, "mean_difference": -101.0, "mean_absolute_difference_as_percent_of_the_mean_size": 23.6, "mean_absolute_difference_in_changes_between_members_as_percent_of_their_mean_size": 5.0}, "HSE06 against r²SCAN+rVV10": {"on_each_member's_sign": {"agree": 6, "disagree": 0}, "on_each_pair's_order": {"agree": 15, "disagree": 0}, "mean_difference": -4.05, "mean_absolute_difference_as_percent_of_the_mean_size": 1.2, "mean_absolute_difference_in_changes_between_members_as_percent_of_their_mean_size": 5.0}}}, {"quantity": "the wurtzite phase's gap, in eV", "methods_and_checks": ["DFT, from structures that the learned potential PET-MAD proposed. Each semilocal functional has its own relaxations, and any other method is a single point on those of r²SCAN+rVV10. The gap counts a defect's level. The nearest checks against measurements follow. The HSE06 gap, against AlScN, AlBN, AlYN and ZnMgO films: 12% off on 13 values (mark 10%); the changes are 39% off; 7 of 8 go the right way. This missed our marks."], "members": [{"member": "n = 0 (Al48N48)", "r²SCAN+rVV10": 4.89, "r²SCAN": 4.9, "PBEsol": 4.11, "LDA": 4.42, "HSE06": 5.63, "G₀W₀@r²SCAN": 6.42}, {"member": "n = 2 (Al44Be2Ge2N48)", "r²SCAN+rVV10": 4.47, "r²SCAN": 4.48, "PBEsol": 3.75, "LDA": 4.01, "HSE06": 5.27}, {"member": "n = 4 (Al40Be4Ge4N48)", "r²SCAN+rVV10": 3.85, "r²SCAN": 3.85, "PBEsol": 3.2, "LDA": 3.42, "HSE06": 4.71}, {"member": "n = 6 (Al36Be6Ge6N48)", "r²SCAN+rVV10": 3.41, "r²SCAN": 3.41, "PBEsol": 2.8, "LDA": 2.99, "HSE06": 4.28}, {"member": "n = 8 (Al32Be8Ge8N48)", "r²SCAN+rVV10": 3.45, "r²SCAN": 3.45, "PBEsol": 2.83, "LDA": 3.03, "HSE06": 4.33}, {"member": "n = 12 (Al24Be12Ge12N48)", "r²SCAN+rVV10": 3.21, "r²SCAN": 3.21, "PBEsol": 2.61, "LDA": 2.8, "HSE06": 4.09}], "agreement": {"margin": 0.03, "all methods": {"on_each_member's_sign": {"agree": 6, "disagree": 0}, "on_each_pair's_order": {"agree": 14, "disagree": 0, "too_close_to_tell": 1}}, "r²SCAN against r²SCAN+rVV10": {"on_each_member's_sign": {"agree": 6, "disagree": 0}, "on_each_pair's_order": {"agree": 15, "disagree": 0}, "mean_difference": 0.00333, "mean_absolute_difference_as_percent_of_the_mean_size": 0.1, "mean_absolute_difference_in_changes_between_members_as_percent_of_their_mean_size": 0.7}, "PBEsol against r²SCAN+rVV10": {"on_each_member's_sign": {"agree": 6, "disagree": 0}, "on_each_pair's_order": {"agree": 14, "disagree": 0, "too_close_to_tell": 1}, "mean_difference": -0.663, "mean_absolute_difference_as_percent_of_the_mean_size": 17.1, "mean_absolute_difference_in_changes_between_members_as_percent_of_their_mean_size": 10.5}, "LDA against r²SCAN+rVV10": {"on_each_member's_sign": {"agree": 6, "disagree": 0}, "on_each_pair's_order": {"agree": 15, "disagree": 0}, "mean_difference": -0.435, "mean_absolute_difference_as_percent_of_the_mean_size": 11.2, "mean_absolute_difference_in_changes_between_members_as_percent_of_their_mean_size": 3.6}, "HSE06 against r²SCAN+rVV10": {"on_each_member's_sign": {"agree": 6, "disagree": 0}, "on_each_pair's_order": {"agree": 15, "disagree": 0}, "mean_difference": 0.838, "mean_absolute_difference_as_percent_of_the_mean_size": 21.6, "mean_absolute_difference_in_changes_between_members_as_percent_of_their_mean_size": 7.9}}}, {"quantity": "the barrier to uniform reversal by the layered hexagonal structure, in meV per formula unit", "methods_and_checks": ["DFT, from structures that the learned potential PET-MAD proposed. Each semilocal functional has its own relaxations, and any other method is a single point on those of r²SCAN+rVV10. A barrier is its top over the starting state, so it leaves out the larger climb from any lower structure on the way. Barriers have no measured values. The nearest checks against measurements follow, for r²SCAN+rVV10. The steepest slope of a uniform reversal's energy against its polarisation, in stress-free cells, against alloy films' coercive fields: 4.0 times as large on 9 values (mark 50%). This missed our marks. In clamped AlScN it's 6 times. Films switch by nuclei and moving walls. That slope's relative changes, against those of coercive fields: the changes are 39% off; 12 of 14 go the right way. This met our marks."], "members": [{"member": "n = 0 (Al48N48)", "r²SCAN+rVV10": 226.2, "r²SCAN": 234.8, "PBEsol": 194.5, "LDA": 194.1, "HSE06": 223.6, "RPA@r²SCAN": 243.0}, {"member": "n = 2 (Al44Be2Ge2N48)", "r²SCAN+rVV10": 247.2, "r²SCAN": 256.4, "PBEsol": 214.0, "LDA": 213.4, "HSE06": 245.1}, {"member": "n = 4 (Al40Be4Ge4N48)", "r²SCAN+rVV10": 257.4, "r²SCAN": 266.2, "PBEsol": 224.4, "LDA": 224.7, "HSE06": 255.0}, {"member": "n = 6 (Al36Be6Ge6N48)", "r²SCAN+rVV10": 291.7, "r²SCAN": 299.9, "PBEsol": 257.5, "LDA": 259.8, "HSE06": 289.3}, {"member": "n = 8 (Al32Be8Ge8N48)", "r²SCAN+rVV10": 325.9, "r²SCAN": 333.3, "PBEsol": 291.0, "LDA": 295.3, "HSE06": 323.5}, {"member": "n = 12 (Al24Be12Ge12N48)", "r²SCAN+rVV10": 376.2, "r²SCAN": 381.3, "PBEsol": 341.7, "LDA": 349.0, "HSE06": 373.5}], "agreement": {"margin": 2.0, "all methods": {"on_each_member's_sign": {"agree": 6, "disagree": 0}, "on_each_pair's_order": {"agree": 15, "disagree": 0}}, "r²SCAN against r²SCAN+rVV10": {"on_each_member's_sign": {"agree": 6, "disagree": 0}, "on_each_pair's_order": {"agree": 15, "disagree": 0}, "mean_difference": 7.88, "mean_absolute_difference_as_percent_of_the_mean_size": 2.7, "mean_absolute_difference_in_changes_between_members_as_percent_of_their_mean_size": 2.5}, "PBEsol against r²SCAN+rVV10": {"on_each_member's_sign": {"agree": 6, "disagree": 0}, "on_each_pair's_order": {"agree": 15, "disagree": 0}, "mean_difference": -33.6, "mean_absolute_difference_as_percent_of_the_mean_size": 11.7, "mean_absolute_difference_in_changes_between_members_as_percent_of_their_mean_size": 2.1}, "LDA against r²SCAN+rVV10": {"on_each_member's_sign": {"agree": 6, "disagree": 0}, "on_each_pair's_order": {"agree": 15, "disagree": 0}, "mean_difference": -31.4, "mean_absolute_difference_as_percent_of_the_mean_size": 10.9, "mean_absolute_difference_in_changes_between_members_as_percent_of_their_mean_size": 3.9}, "HSE06 against r²SCAN+rVV10": {"on_each_member's_sign": {"agree": 6, "disagree": 0}, "on_each_pair's_order": {"agree": 15, "disagree": 0}, "mean_difference": -2.43, "mean_absolute_difference_as_percent_of_the_mean_size": 0.8, "mean_absolute_difference_in_changes_between_members_as_percent_of_their_mean_size": 0.4}}}, {"quantity": "the barrier on the lowest free path found, in meV per formula unit", "methods_and_checks": ["DFT, from structures that the learned potential PET-MAD proposed. Each semilocal functional has its own relaxations, and any other method is a single point on those of r²SCAN+rVV10. A barrier is its top over the starting state, so it leaves out the larger climb from any lower structure on the way. On a free path the rows of atoms needn't reverse in step, so its barrier depends on the cell's size. The main method is r²SCAN+rVV10. The other methods have only the saddle that is highest in the main one. Barriers have no measured values. The nearest checks against measurements follow, for r²SCAN+rVV10. The steepest slope of a uniform reversal's energy against its polarisation, in stress-free cells, against alloy films' coercive fields: 4.0 times as large on 9 values (mark 50%). This missed our marks. In clamped AlScN it's 6 times. Films switch by nuclei and moving walls. That slope's relative changes, against those of coercive fields: the changes are 39% off; 12 of 14 go the right way. This met our marks."]}, {"quantity": "the polarisation that reverses by the layered hexagonal structure, in μC/cm²", "methods_and_checks": ["DFT, from structures that the learned potential PET-MAD proposed. Each semilocal functional has its own relaxations, and any other method is a single point on those of r²SCAN+rVV10. The nearest checks against measurements follow, for r²SCAN+rVV10. The polarisation, against the remanent one of AlScN, AlBN, AlYN, AlGdN, GaScN and ZnMgO films: 7% off on 15 values (mark 10%); the changes are 37% off; 6 of 6 go the right way. This met our marks."], "members": [{"member": "n = 0 (Al48N48)", "r²SCAN+rVV10": 135.0, "r²SCAN": 134.7, "PBEsol": 133.8, "LDA": 136.0}, {"member": "n = 2 (Al44Be2Ge2N48)", "r²SCAN+rVV10": 136.2, "r²SCAN": 136.0, "PBEsol": 135.1, "LDA": 137.3}, {"member": "n = 4 (Al40Be4Ge4N48)", "r²SCAN+rVV10": 137.1, "r²SCAN": 136.8, "PBEsol": 136.0, "LDA": 138.2}, {"member": "n = 6 (Al36Be6Ge6N48)", "r²SCAN+rVV10": 138.8, "r²SCAN": 138.4, "PBEsol": 137.8, "LDA": 140.0}, {"member": "n = 8 (Al32Be8Ge8N48)", "r²SCAN+rVV10": 140.5, "r²SCAN": 140.1, "PBEsol": 139.6, "LDA": 142.0}, {"member": "n = 12 (Al24Be12Ge12N48)", "r²SCAN+rVV10": 143.9, "r²SCAN": 143.4, "PBEsol": 143.1, "LDA": 145.6}], "agreement": {"margin": 0.3, "all methods": {"on_each_member's_sign": {"agree": 6, "disagree": 0}, "on_each_pair's_order": {"agree": 15, "disagree": 0}}, "r²SCAN against r²SCAN+rVV10": {"on_each_member's_sign": {"agree": 6, "disagree": 0}, "on_each_pair's_order": {"agree": 15, "disagree": 0}, "mean_difference": -0.35, "mean_absolute_difference_as_percent_of_the_mean_size": 0.3, "mean_absolute_difference_in_changes_between_members_as_percent_of_their_mean_size": 3.2}, "PBEsol against r²SCAN+rVV10": {"on_each_member's_sign": {"agree": 6, "disagree": 0}, "on_each_pair's_order": {"agree": 15, "disagree": 0}, "mean_difference": -1.02, "mean_absolute_difference_as_percent_of_the_mean_size": 0.7, "mean_absolute_difference_in_changes_between_members_as_percent_of_their_mean_size": 4.6}, "LDA against r²SCAN+rVV10": {"on_each_member's_sign": {"agree": 6, "disagree": 0}, "on_each_pair's_order": {"agree": 15, "disagree": 0}, "mean_difference": 1.27, "mean_absolute_difference_as_percent_of_the_mean_size": 0.9, "mean_absolute_difference_in_changes_between_members_as_percent_of_their_mean_size": 8.1}}}]}